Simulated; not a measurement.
{"formula": "La4CBi2", "space_group": "I4/mmm", "property": "orbital make-up of the electronic states", "method": {"name": "r²SCAN+rVV10, with Löwdin's projections of the states", "program": "our DFT code", "known_error": "In our tests on 61 crystals, our DFT code and VASP agreed within 0.05 eV on a centre and 1 point on a share nine times in ten, but another choice of orbitals often changes a share by 10 to 60% of itself, and typically moves a centre by 0.1 eV, or by 0.3 for an early metal's d and 0.7 for a metal's p."}, "notes": ["Our DFT code projects the states on free atoms' orbitals, made orthogonal by Löwdin's method, and our own script averages over energy, so counts and shares are approximate.", "A shell's centre is the mean energy of the middle 80% of its filled states, over all its element's atoms, and its marks are the means around their 10% and 90% points. Its count includes its share of the bonds, so a formally empty shell has one too.", "Energies are from the Fermi level, and states are counted down to −12 eV, or −17 for La 5d, C 2p, Bi 6s and Bi 6p. A shell may have gaps between its marks, so its centre is a mean and needn't be a level. Weight in a distant band can pull a mark far out, and the centre too.", "Densities of states are of both spins, and are converged to about 5%, except beside narrow peaks and in dips. Those at the Fermi level are averaged over about 0.1 eV, so beside a steep edge they take in its tail.", "The rest of the states lies in shells that aren't named, such as most elements' outer s, or in no orbital, as between the atoms. Most metals' empty p shells aren't projected on, so their neighbours' counts and shares take in part of that weight.", "The d shell of La is wide enough to take in part of the neighbours' states, so its weight in the filled states and at the Fermi level can be too high.", "The f shell of La is empty in the free atom, so its count is mixed in from other states, and its weight in the filled states and at the Fermi level depends much on the projection.", "These states are calculated without spin–orbit coupling, which would split Bi 6p."], "structure": {"cell": {"a": 5.136, "c": 16.753}, "sites": [["La", "4c", 0, 0.5, 0], ["La", "4e", 0, 0, 0.1573], ["C", "2a", 0, 0, 0], ["Bi", "4e", 0, 0, 0.3588]], "relaxed_in": "r²SCAN+rVV10", "starting_structure": "a calculated one from the Alexandria database"}, "values": {"filled_shells": {"La 5d": {"electrons_per_atom": 2.0, "centre_eV": null, "lower_mark_eV": null, "upper_mark_eV": -0.2}, "La 4f": {"electrons_per_atom": 0.2, "centre_eV": -1.69, "lower_mark_eV": -4.5, "upper_mark_eV": -0.2}, "C 2p": {"electrons_per_atom": 3.0, "centre_eV": -2.11, "lower_mark_eV": -3.3, "upper_mark_eV": -1.0}, "Bi 6s": {"electrons_per_atom": 1.6, "centre_eV": -11.01, "lower_mark_eV": -11.2, "upper_mark_eV": -10.9}, "Bi 6p": {"electrons_per_atom": 3.7, "centre_eV": -2.57, "lower_mark_eV": -3.5, "upper_mark_eV": -1.8}}, "states_at_the_fermi_level_per_eV_per_atom": 0.78, "mean_states_per_eV_per_atom_in_ranges_from_the_fermi_level": {"−1.5 to 0 eV": 0.35, "−0.3 to 0 eV": 0.64, "0 to 0.3 eV": 1.02, "0 to 1.5 eV": 1.5}, "shares_at_the_fermi_level_percent": {"La 5d": 79, "La 4f": 10, "Bi 6p": 4, "C 2p": 3, "the rest": 5}, "states_at_the_fermi_level_per_eV_per_atom_of_its_element": {"La 5d": 1.07, "La 4f": 0.13, "C 2p": 0.16, "Bi 6s": 0.01, "Bi 6p": 0.11}}, "ground_state": {"method": "r²SCAN+rVV10", "program": "our DFT code", "energy_above_hull_meV_per_atom": 36, "magnetic_order": "none"}, "notes_on_the_results": {"notes": ["Part of La 5d lies far down, among the s bands, which pull its lower mark down to −7.1 eV, and can pull its centre too, which comes out at −2.25 eV, so neither is given as a value.", "Within 1.5 eV of the Fermi level the density of states, per eV and atom and averaged over about 0.1 eV, is highest (5.67) at the upper end of that range. Within 1.5 eV of the Fermi level it is lowest (0.100) at −0.70 eV."]}, "run_times": {"this_property": ["Our DFT code, r²SCAN+rVV10 single point with density of states (7 atoms, 7×7×7 k-mesh, 14×14×14 k-mesh for the density of states): 34 s on 16 vCPUs (AMD EPYC)."]}}